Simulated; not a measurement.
{"formula": "LaPd5Ge2", "space_group": "Immm", "property": "relaxed structure and formation energy", "method": {"name": "r²SCAN", "program": "dft", "known_error": "On alloys and other crystals with few anions or none in our tests, it missed measured formation enthalpies by 0.05 eV per atom and volumes by 1.5% on average. Its competing phases and elements may have used one too. Put on one zero, their energies agreed within 0.13 meV per atom in nine of ten, but about one magnetic run in fifty ended in another state."}, "notes": ["A learned potential took the relaxation's first steps, and DFT finished it. No distortion of lower symmetry was looked for, except any that an order of spins or orbitals brings, so the crystal may be unstable against one.", "The hull is built from a list of measured and predicted phases of these elements, in the same method. Most of those were relaxed by a learned potential and then loosely by DFT, which in a few left the potential's cell as it was.", "In our tests the cohesive energies of 22 transition metals missed by 0.4 eV per atom on average, and a compound carries its elements' errors in proportion.", "The states at the Fermi level are averaged over about 0.1 eV.", "A label such as Pd1 counts that element's sites, in the structure's order.", "The formation energy is relative to double hcp La, fcc Pd (ferromagnetic in r²SCAN, unlike the real metal; the moments lower that metal by about 10 meV per Pd atom) and diamond Ge.", "Our list of phases has no other structure of this formula, so none was compared."], "values": {"formation_energy_eV_per_atom": -0.705, "energy_above_hull_meV_per_atom": 29, "cohesive_energy_eV_per_atom": 4.73, "band_gap_eV": 0.0, "states_at_fermi_level_per_eV_per_atom": 0.39, "unenhanced_sommerfeld_coefficient_mJ_per_K2_per_mol_of_atoms": 0.91, "density_g_per_cm3": 9.57, "volume_Å3_per_atom": 17.7, "magnetic_order": "none", "dimensions_of_bonding": 3, "is_polar": false, "nearest_neighbours_Å": {"Pd–Ge": 2.43, "La–Ge": 3.21}, "neighbours": {"La": "4 Ge at 3.21 Å, 14 Pd (8 at 3.31, 2 at 3.59 and 4 at 3.74 Å) and 2 La at 3.99 Å", "Pd1": "2 Ge at 2.43 Å (180° apart), 8 Pd at 2.84 Å and 2 La at 3.59 Å", "Pd2": "3 Ge (1 at 2.44 and 2 at 2.62 Å), 6 Pd at 2.77 to 2.95 Å and 2 La at 3.31 Å", "Ge": "7 Pd (1 at 2.43, 2 at 2.44 and 4 at 2.62 Å) and 2 La at 3.21 Å"}, "shortest_distances_of_other_pairs_Å": {"Ge–Ge": 3.99}, "lowest_mixture_of_other_formulas": [{"formula": "LaPd4Ge", "space_group": "Cmmm", "share_of_atoms": 0.5, "formation_energy_eV_per_atom": -0.785, "structure_is_by_analogy": true}, {"formula": "LaPd5Ge3", "space_group": "Pnma", "share_of_atoms": 0.375, "formation_energy_eV_per_atom": -0.737, "structure_is_by_analogy": true}, {"formula": "Pd2Ge", "space_group": "P-62m", "share_of_atoms": 0.125, "formation_energy_eV_per_atom": -0.522, "structure_is_from": "the Materials Project"}], "energy_above_that_mixture_meV_per_atom": 29}, "structure": {"cell": {"a": 3.995, "b": 7.178, "c": 9.877}, "sites": [["La", "2a", 0, 0, 0], ["Pd", "2d", 0.5, 0, 0.5], ["Pd", "8l", 0, 0.1932, 0.3521], ["Ge", "4j", 0.5, 0, 0.254]], "relaxed_in": "r²SCAN", "before_relaxation": {"source": "a calculated one from the Alexandria database", "space_group": "Immm", "cell": {"a": 4.007, "b": 7.26, "c": 9.93}, "sites": [["La", "2a", 0, 0, 0], ["Pd", "2d", 0.5, 0, 0.5], ["Pd", "8l", 0, 0.1936, 0.3525], ["Ge", "4j", 0.5, 0, 0.2526]]}}, "notes_on_the_results": {"notes": ["The relaxed crystal is itself among the listed phases, one from Alexandria.", "No lower state came from starting with parallel spins."]}, "run_times": {"relaxation_and_ground_state": ["The learned potential PET-MAD, first guess at the structure, which DFT may not use (8 atoms): 13 s on 4 vCPUs (AMD EPYC).", "r²SCAN single point, 5 runs (8 atoms): from 10 s (72 k-points, spin-polarised) to 25 s (640 k-points) on 4 vCPUs (AMD EPYC), summing to 81 s.", "r²SCAN relaxation (8 atoms, 288 k-points, 5 steps): 10 s on 16 vCPUs (AMD EPYC).", "r²SCAN single point with band energies (8 atoms, 320 k-points, bands at 286 k-points): 10 s on 16 vCPUs (AMD EPYC).", "Together these used 12 vCPU-minutes."]}}